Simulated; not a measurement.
{"formula": "K3NaTc2O8", "space_group": "C2/m", "property": "magnetic ordering temperature, exchange couplings and magnons", "method": {"name": "r²SCAN linear response, with a classical Monte Carlo", "program": "The DFT code and UppASD 6.0.2"}, "notes": ["These values belong to the calculated collinear order, which may well not be the real one, and another order would have others.", "The spins are turned slightly, with all the electrons free to relax, and the energy is mapped on E = −Σ J e·e over pairs of unit vectors, so a positive J favours parallel spins.", "The Curie–Weiss temperature is much rougher than an ordering temperature, and can have the wrong sign where couplings compete.", "A coupling's neighbours are the number of such pairs that an atom of its first site has, on average.", "With the same couplings, quantum spins S would have mean-field and Curie–Weiss temperatures (S + 1)/S times as large as these classical ones.", "An element's sites are numbered as they come in the structure.", "The remaining notes are on the crystal's structure and ground state.", "r²SCAN can choose the wrong magnetic order, or give one to a crystal that really has none."], "caution": "Some of these results are doubtful; see the notes after them.", "structure": {"cell": {"a": 10.298, "b": 5.955, "c": 7.616, "beta": 90.1}, "sites": [["K", "2a", 0, 0, 0], ["K", "4i", 0.3331, 0, 0.3519], ["Na", "2c", 0, 0, 0.5], ["Tc", "4i", 0.3341, 0, 0.7902], ["O", "4i", 0.1753, 0, 0.698], ["O", "4i", 0.319, 0, 0.0184], ["O", "8j", 0.0838, 0.2656, 0.3001]], "relaxed_in": "r²SCAN", "starting_structure": "a calculated one from the Alexandria database"}, "values": {"neel_temperature_K": 3.8, "mean_field_temperature_K": 7.6, "curie_weiss_temperature_K": 4.3, "model_keeps_the_order": true, "magnon_bandwidth_meV": null, "mean_spins_with_what_they_induce_μB": {"Tc": 0.99}, "chief_couplings": [{"pair": "Tc–Tc", "distance_Å": 4.67, "neighbours": 1, "spins": "parallel", "J_meV": -0.44}, {"pair": "Tc–Tc", "distance_Å": 4.7, "neighbours": 2, "spins": "parallel", "J_meV": 0.74}, {"pair": "Tc–Tc", "distance_Å": 5.6, "neighbours": 2, "spins": "opposed", "J_meV": -0.15}, {"pair": "Tc–Tc", "distance_Å": 5.6, "neighbours": 1, "spins": "opposed", "J_meV": -0.1}, {"pair": "Tc–Tc", "distance_Å": 5.95, "neighbours": 2, "spins": "parallel", "J_meV": -0.43}, {"pair": "Tc–Tc", "distance_Å": 5.95, "neighbours": 4, "spins": "parallel", "J_meV": 0.38}, {"pair": "Tc–Tc", "distance_Å": 7.59, "neighbours": 1, "spins": "parallel", "J_meV": -0.1}]}, "ground_state": {"method": "r²SCAN", "program": "dft", "energy_above_hull_meV_per_atom": 12, "magnetic_order": "antiferromagnetic", "kind_of_order_is_decided_in_this_method": false}, "notes_on_the_results": {"notes": ["In this calculation it is an insulator, with a gap of 0.16 eV. That is judged on a k-mesh, between whose points so narrow a gap may close. The moment on O1 (0.12 μB) counts as induced, and not as a spin. Induced moments are by Hirshfeld's partitioning.", "All of one atom's couplings add up to: Tc +1.97 meV. In such a sum each counts as positive where it favours this order. The model fades them out between 7 and 14 Å, and each sum is of the faded ones, though the chief couplings are given whole. In the model, parallel spins lie 0.42 meV per spin above this order, with the structure held.", "Cooled in UppASD, the model ends in a spiral or canted state, under 0.01 meV per spin below this order. That gain is only 0.3% of the cooled state's energy. In that state the Tc–Tc pairs at 4.70 Å that are parallel in this order have a mean cosine of +0.94, and the Tc–Tc pairs at 5.95 Å that are parallel in this order have a mean cosine of +0.88. That is so near to this order that it counts as the same.", "Couplings that oppose this order cancel 44% of those that favour it. The Monte Carlo's figure is sensitive to errors in that share.", "Since this order isn't stable in the model, it has no magnons.", "The response is on a k-mesh of 72 points, with a smearing of 0.05 eV. The DFT code warned that this smearing is too wide for a gap on that mesh, so the couplings may be far from those at 0 K.", "Moments on 4d and 5d elements, here Tc, often shrink when they're turned far, which this model leaves out.", "The remaining notes are on the crystal's structure and ground state.", "The crystal's relaxation began in space group P-3m1 with 14 atoms in the primitive cell, and didn't keep that symmetry.", "The magnetic order is undecided, since the lowest states are too close to rank with confidence.", "Without a U, the gap in r²SCAN of a compound with moments on an open d shell can be several times too narrow."]}, "run_times": {"this_property": ["r²SCAN single point (28 atoms, 30 k-points, spin-polarised, light settings): 7 s on 16 vCPUs (Intel Xeon).", "r²SCAN single point with exchange couplings (28 atoms, 72 k-points, spin-polarised): 7.6 min on 16 vCPUs (Intel Xeon).", "UppASD, classical Heisenberg Monte Carlo temperature scan with the model's ground state (4 spins and 184 couplings per cell, supercells of some thousands of spins): 3.5 min on 2 vCPUs (AMD EPYC).", "Together these used 2.2 vCPU-hours."]}}